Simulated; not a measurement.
{"formula": "AgBiCdF6", "space_group": "P-6", "property": "refractive index and optical absorption", "method": {"name": "r²SCAN with spin–orbit coupling, by independent particles, with the shift that would give HSE06's gap without the coupling, and without excitons, local fields or phonons", "program": "dft", "known_error": "In our tests it missed 15 measured gaps of compounds of Tl, Pb or Bi by 0.4 eV on average, mostly too low, and eight refractive indices were 4% too high."}, "notes": ["Each transition is smeared by 0.1 eV, which limits how well an onset is placed.", "The remaining notes are on the crystal's structure and ground state.", "r²SCAN puts Cu's and Ag's filled d levels too high, so such a compound's gap is typically 1 to 2 eV too narrow, and can close.", "With spin–orbit coupling a gap in r²SCAN is usually too narrow, so it needn't be nearer the real one than the gap without."], "values": {"refractive_index_at_long_wavelengths": 1.8, "electronic_permittivity": 3.23, "refractive_index_at_589_nm": 1.83, "refractive_index_at_589_nm_by_polarisation": {"across c": 1.82, "along c": 1.84}, "birefringence_at_long_wavelengths": 0.022, "birefringence_at_589_nm": 0.022, "abbe_number": 38, "onset_of_direct_absorption_at_1_per_μm_eV": 4.65, "onset_above_band_gap_eV": 0.2, "onset_of_direct_absorption_at_10_per_μm_eV": 5.52, "direct_absorption_at_589_nm_per_μm": 0, "efficiency_of_an_ideal_solar_cell_0.5_μm_thick_by_direct_absorption_percent": 0.0}, "structure": {"cell": {"a": 6.187, "c": 3.547}, "sites": [["Ag", "1a", 0, 0, 0], ["Bi", "1c", "1/3", "2/3", 0], ["Cd", "1f", "2/3", "1/3", 0.5], ["F", "3j", 0.413, 0.0848, 0], ["F", "3k", 0.0896, 0.7045, 0.5]], "relaxed_in": "r²SCAN", "starting_structure": "a calculated one, made by putting other elements into a structure from the Materials Project or the Crystallography Open Database and relaxing it with the learned potential PET-OMat"}, "ground_state": {"method": "r²SCAN", "program": "dft", "energy_above_hull_meV_per_atom": 0, "magnetic_order": "none"}, "notes_on_the_results": {"notes": ["Every transition is moved up by 1.39 eV, which without the coupling would make the least direct gap 5.14 eV, as in HSE06. The coupling narrows r²SCAN's least direct gap by 0.50 eV, to 3.26 eV, which the shift makes 4.65 eV. It narrows r²SCAN's band gap by 0.50 eV, and the same change turns the 4.95 eV in HSE06 into 4.44 eV.", "Some polarisation reaches 1 per μm at 4.65 eV, and at 4.78 eV all of them do, a spread of 0.14 eV. By axis, it is first reached at 4.65 eV across c and 4.78 eV along c.", "Up to 12 eV, the mean ε₂, smoothed by 0.1 eV, has peaks of 2.7 at 6.7 eV, 3.1 at 8.2 eV, 3.2 at 9.7 eV and 2.7 at 10.5 eV.", "Without the coupling, by the same functional and shift, absorption would reach 1 per μm at 5.17 eV, which is 0.22 eV above its band gap of 4.95 eV; the spread between polarisations would be 0.22 eV; the index at 589 nm would be 1.79; the Abbe number would be 45.9; a film's efficiency would be 0.0%.", "The remaining notes are on the crystal's structure and ground state.", "The crystal's relaxation began in space group P3 with 9 atoms in the primitive cell, and ended within 0.03 Å of the higher symmetry of space group P-6."]}, "run_times": {"this_property": ["r²SCAN single point, 2 runs (9 atoms): 13 s (112 k-points) and 18 s (360 k-points) on 4 vCPUs (Intel Xeon).", "HSE06 single point with band energies (9 atoms, 45 k-points, bands at 5 k-points): 29 s on 16 vCPUs (Intel Xeon).", "r²SCAN+SOC single point with band energies (9 atoms, 112 k-points, with a search for the band edges over many further k-points): 11 s on 16 vCPUs (Intel Xeon).", "r²SCAN+SOC single point with independent-particle optics (9 atoms, 112 k-points, 7,168-point k-mesh for the optics, 150 bands): 13 min on 16 vCPUs (Intel Xeon).", "r²SCAN single point with independent-particle optics (9 atoms, 112 k-points, 7,168-point k-mesh for the optics, 75 bands): 2.2 min on 16 vCPUs (Intel Xeon).", "r²SCAN single point with independent-particle optics (9 atoms, 162 k-points, 75 bands, k·p interpolation between the k-points): 47 s on 4 vCPUs (Intel Xeon).", "Together these used 4.3 vCPU-hours."]}}